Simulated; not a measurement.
{"formula": "Sr2CaP2", "space_group": "Cmc2_1", "property": "refractive index and optical absorption", "method": {"name": "r²SCAN+rVV10 by independent particles, moved to HSE06's gap, without excitons, local fields, phonons or spin–orbit coupling", "program": "dft", "known_error": "In our tests on 54 crystals with direct gaps over 1.2 eV, it missed the refractive index measured below the gap by 3% on average, while Abbe numbers were about a quarter too high, and absorption near the edge was often only half the measured."}, "notes": ["The onsets share the error of HSE06's gap. In our tests on 150 semiconductors to which it gave 1 to 4 eV, HSE06 missed the measured gap by 0.3 eV on average, and was up to about 1 eV too narrow in ionic ones.", "Coordinates of k are in the reciprocal axes of the conventional cell.", "The remaining notes are on the crystal's structure and ground state.", "The gap in r²SCAN+rVV10 is typically 20 to 30% too narrow, by our tests."], "values": {"refractive_index_at_long_wavelengths": 2.54, "electronic_permittivity": 6.45, "refractive_index_at_589_nm": 2.94, "refractive_index_at_589_nm_by_polarisation": {"along a": 3.05, "along b": 2.86, "along c": 2.91}, "birefringence_at_long_wavelengths": 0.035, "birefringence_at_589_nm": 0.184, "abbe_number": null, "onset_of_direct_absorption_at_1_per_μm_eV": 2.14, "onset_above_band_gap_eV": 0.03, "onset_of_direct_absorption_at_10_per_μm_eV": 2.94, "direct_absorption_at_589_nm_per_μm": 0, "efficiency_of_an_ideal_solar_cell_0.5_μm_thick_by_direct_absorption_percent": 18.7}, "structure": {"cell": {"a": 4.49, "b": 17.116, "c": 7.728}, "sites": [["Sr", "4a", 0, 0.0436, 0], ["Sr", "4a", 0, 0.2034, 0.3419], ["Ca", "4a", 0, 0.4033, 0.1477], ["P", "4a", 0, 0.1792, 0.7453], ["P", "4a", 0, 0.4407, 0.7902]], "relaxed_in": "r²SCAN+rVV10", "starting_structure": "a calculated one, made by putting other elements into a structure from the Materials Project or the Crystallography Open Database and relaxing it with the learned potential PET-OMat"}, "ground_state": {"method": "r²SCAN+rVV10", "program": "dft", "energy_above_hull_meV_per_atom": 23, "magnetic_order": "none"}, "notes_on_the_results": {"notes": ["Every transition is moved up by 0.41 eV, which makes the least direct gap 2.11 eV, as in HSE06. That is also its band gap.", "The transition across r²SCAN+rVV10's least direct gap, at the zone-boundary point k = (0, 1, 0), is allowed: its Kane energy 2|p|²/m is 1.84 eV, as a mean over polarisations (5.5 along a, 0.00 along b and 0.00 along c).", "Some polarisation reaches 1 per μm at 2.11 eV, and at 2.50 eV all of them do, a spread of 0.39 eV. By axis, it is first reached at 2.11 eV along a, 2.50 eV along b and 2.39 eV along c.", "Up to 9 eV, the mean ε₂, smoothed, has peaks of 12 at 3.6 eV and 8.8 at 4.6 eV.", "The mean index rises by 0.3148 from 656 to 486 nm, for an Abbe number of 6.2, which doesn't count, since the crystal absorbs at or near those wavelengths.", "Sunlight (AM1.5G) offers 12.3 mA/cm² above the band gap of 2.11 eV, of which a film 500 nm thick on a mirror, with no reflection at its front, absorbs 11.3. With only the radiative loss of a perfect absorber with that gap, a film's efficiency would be 18.7%."]}, "run_times": {"this_property": ["HSE06 single point with band energies (10 atoms, 45 k-points, bands at 4 k-points): 28 s on 16 vCPUs (AMD EPYC).", "r²SCAN+rVV10 single point with independent-particle optics, 2 runs (10 atoms, 60 k-points): 34 s (1 k-point for the optics, 50 empty bands) and 4.8 min (83 empty bands) on 4 vCPUs (AMD EPYC).", "Together these used 29 vCPU-minutes."]}}